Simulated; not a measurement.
{"formula": "Zr3Ir", "space_group": "I-42m", "property": "a calculation that gave no result", "of": {"calculation": "magnetocrystalline anisotropy", "settings": {"functional": "r2SCAN", "self-consistent": false}}, "method": {"name": "magnetocrystalline anisotropy, for the crystal as relaxed in r²SCAN", "program": "dft"}, "caution": "The crystal's structure or ground state is in some doubt; see the notes after the results.", "structure": {"cell": {"a": 10.765, "c": 5.739}, "sites": [["Zr", "8f", 0.354, 0, 0], ["Zr", "8i", 0.096, 0.096, 0.2388], ["Zr", "8i", 0.2053, 0.2053, 0.7446], ["Ir", "8g", 0.2922, 0, 0.5]], "relaxed_in": "r²SCAN", "starting_structure": "a measured one from the Crystallography Open Database"}, "ground_state": {"method": "r²SCAN", "program": "dft", "energy_above_hull_meV_per_atom": 1, "magnetic_order": "ferromagnetic"}, "notes_on_the_results": {"notes": ["The anisotropy is not settled, since the spins' response to spin–orbit coupling could not be solved.", "The remaining notes are on the crystal's structure and ground state.", "Learned potentials relaxed some other structures of this formula and put them higher, and DFT didn't calculate them, so one may still be lower.", "DFT often gives a metal weak moments that the real one lacks, so this one's may not be real."]}, "run_times": {"this_calculation": ["r²SCAN single point with force-theorem magnetic anisotropy, stopped by an error (16 atoms, 192 k-points, spin-polarised): 2.2 min on 16 vCPUs (AMD EPYC)."]}}